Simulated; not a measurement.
{"formula": "CeSe2Cl2", "space_group": "C2/m", "property": "refractive index and optical absorption", "method": {"name": "r²SCAN+rVV10 by independent particles, moved to HSE06's gap, without excitons, local fields, phonons or spin–orbit coupling", "program": "dft", "known_error": "In our tests on 54 crystals with direct gaps over 1.2 eV, it missed the refractive index measured below the gap by 3% on average, while Abbe numbers were about a quarter too high, and absorption near the edge was often only half the measured."}, "notes": ["The onsets share the error of HSE06's gap. In our three tests on gaps that end in an empty f level, HSE06 without spin–orbit coupling lay 0 to 1.1 eV above the measured optical gap.", "Coordinates of k are in the reciprocal axes of the conventional cell."], "caution": "Some of these results are doubtful; see the notes after them.", "structure": {"cell": {"a": 6.86, "b": 13.183, "c": 6.798, "beta": 113.23}, "sites": [["Ce", "4g", 0, 0.1519, 0], ["Se", "4i", 0.1482, 0, 0.3474], ["Se", "4i", 0.3431, 0, 0.1369], ["Cl", "8j", 0.2795, 0.2918, 0.2497]], "relaxed_in": "r²SCAN+rVV10", "starting_structure": "a calculated one from the Alexandria database"}, "values": {"refractive_index_at_long_wavelengths": 2.53, "electronic_permittivity": 6.38, "refractive_index_at_589_nm": 2.52, "refractive_index_at_589_nm_by_polarisation": {"at 56° from a": 2.4, "along b": 2.91, "at 33° from c": 2.6}, "birefringence_at_long_wavelengths": 0.173, "birefringence_at_589_nm": 0.505, "abbe_number": null, "onset_of_direct_absorption_at_1_per_μm_eV": 1.42, "onset_above_band_gap_eV": 0.16, "onset_of_direct_absorption_at_10_per_μm_eV": 1.61, "direct_absorption_at_589_nm_per_μm": 27, "efficiency_of_an_ideal_solar_cell_0.5_μm_thick_by_direct_absorption_percent": 28.5}, "ground_state": {"method": "r²SCAN+rVV10", "program": "dft", "energy_above_hull_meV_per_atom": 97, "magnetic_order": "none"}, "notes_on_the_results": {"notes": ["Every transition is moved up by 0.86 eV, which makes the least direct gap 1.33 eV, as in HSE06. The band gap in HSE06 is 1.26 eV, and without phonons nothing is absorbed between the two.", "The transition across r²SCAN+rVV10's least direct gap, at a point near k = (0.21, 1, −0.22), is forbidden or nearly so: its Kane energy 2|p|²/m is under 0.01 eV. No transition at that point up to 3.0 eV higher has a mean Kane energy of 1 eV.", "Some polarisation reaches 1 per μm at 1.40 eV, and at 1.55 eV all of them do, a spread of 0.15 eV. The first polarisation lies along b and the last at 32° from a, 90° apart.", "Up to 8 eV, the mean ε₂, smoothed by 0.1 eV, has 5 peaks, of which the lowest in energy and the most prominent are 5.8 at 2.1 eV, 3.4 at 3.8 eV, 5.9 at 5.7 eV and 5.8 at 6.4 eV.", "Light of 589 nm lies above the direct gap, so the index there is the real part of a complex one, which we haven't tested and which can change fast with the wavelength. The mean index doesn't rise from 656 nm to 486, where it is 2.70 and 2.15, so it has no Abbe number.", "Sunlight (AM1.5G) offers 37.3 mA/cm² above the band gap of 1.26 eV, of which a film 500 nm thick on a mirror, with no reflection at its front, absorbs 32.3 by direct transitions. With only the radiative loss of a perfect absorber with that gap, a film's efficiency would be 28.5%. That is as uncertain as the absorption near the edge.", "The shift exceeds the gap that it corrects, so the strength of the absorption near the edge is uncertain. Local fields would lower the index and the absorption most for light polarised perpendicular to its layers. In our tests on four layered semiconductors, that index less the one within the layers was 0.2 to 0.6 too high, so a large birefringence may be half the real one, and a small one many times too small or of the wrong sign. r²SCAN+rVV10 misplaces the f levels of Ce, so the transitions from or to them are unreliable.", "Spin–orbit coupling, which is left out, narrows the band gap by 0.08 eV, and may move the onsets by as much.", "The remaining notes are on the crystal's structure and ground state.", "In r²SCAN+rVV10, a gap as narrow as this crystal's is often half the real one, or less."]}, "run_times": {"this_property": ["HSE06 single point with band energies (10 atoms, 60 k-points, bands at 7 k-points): 5.5 min on 16 vCPUs (Intel Xeon).", "r²SCAN+rVV10 single point with independent-particle optics (10 atoms, 120 k-points, 60-point k-mesh for the optics, 133 bands, k·p interpolation between the k-points): 97 s on 4 vCPUs (Intel Xeon).", "r²SCAN+rVV10 single point with independent-particle optics (10 atoms, 120 k-points, 1 k-point for the optics, 38 empty bands): 2.0 min on 4 vCPUs (Intel Xeon).", "Together these used 1.7 vCPU-hours."]}}